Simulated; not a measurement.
{"formula": "La4InAl", "space_group": "C2/m", "property": "magnetic moments under pressure", "method": {"name": "r²SCAN, from cells of slightly less and more volume with the shape and atoms relaxed, at 0 K", "program": "dft", "known_error": "In our tests of r²SCAN on three strongly magnetic metals, the net moment's fall with pressure was within 12% of the measured one in two of them, but three times too small in YFe₂, and in 29 crystals whose d ln m/d ln V was 1 or more, another meta-GGA found no magnetic order in half, and typically differed by a factor of two in the rest."}, "notes": ["The remaining notes are on the crystal's structure and ground state.", "r²SCAN can give a metal moments that are too large, or that the real one lacks, and can choose the wrong order."], "values": {"log_moment_slope_with_log_volume": 1.68, "hydrostatic_bulk_modulus_GPa": 35.1}, "structure": {"cell": {"a": 11.699, "b": 3.821, "c": 9.073, "beta": 112.81}, "sites": [["La", "4i", 0.3483, 0, 0.1817], ["La", "4i", 0.3512, 0, 0.668], ["In", "2a", 0, 0, 0], ["Al", "2c", 0, 0, 0.5]], "relaxed_in": "r²SCAN", "starting_structure": "a calculated one from the Alexandria database"}, "ground_state": {"method": "r²SCAN", "program": "dft", "energy_above_hull_meV_per_atom": 42, "magnetic_order": "antiferromagnetic"}, "notes_on_the_results": {"notes": ["With 2% less and more volume (steps of 0.02 in ln V), and the shape and atoms relaxed, in the same magnetic order, the pressure changes by +0.72 and −0.68 GPa, which is a bulk modulus of 35.1 GPa. Each 1% of volume changes a by 0.49%, b by 0.34% and c by 0.10%, and the angles too.", "The integral of the spin density's size, which is 0.34 μB per atom, changes by −3.68% when squeezed and by +3.06% when stretched, so d ln m/d ln V is 1.68."]}, "run_times": {"this_property": ["r²SCAN relaxation in a fixed cell, 9 runs (12 atoms, 240 k-points, spin-polarised): from 66 s (3 steps) to 3.6 min (5 steps) on 16 vCPUs, summing to 23 min."]}}